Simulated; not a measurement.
{"material": "amorphous SiO₂/largely crystalline HfO₂ with an oxide layer of 75% Al and 25% Zr", "family": "dipole layers between amorphous silica and largely crystalline hafnia", "design": {"dopant": "Al", "codopant": "Zr", "share": 25}, "added_cations_1e14_per_cm2": {"Al": 5.44, "Zr": 1.81}, "method": "Learned potentials made this structure. NEP89 quenched the two films, and PET-MAD relaxed them, and then, with every mass set to 25 u, melted the middle of the stack at 5000 K, held it at 3200 K for 4.5 ps, cooled it to 1400 K in 9 ps and then to 100 K, and relaxed it. r²SCAN at 500 eV (PAW, Γ point, dipole correction) then relaxed it for up to 12 steps, towards 0.12 eV/Å. Atoms tagged 0 stayed where the potentials put them, and those tagged 2 moved as one body. The undoped stacks' and crystalline oxides' values were calculated beforehand in the DFT code, with the same PAW files. A threshold shift is the vacuum step of a blank, which is the same stack with a layer of HfO₂, less this stack's.", "check_against_measurements": "This method missed its check: for six elements, differences between mean shifts were 0.32 V off, where 0.25 was allowed and predicting no change gives 0.44. That supports a large change's direction, and not its size. The other quantities are unchecked. Measured with Al alone, in other stacks: +40 mV for each 10¹⁴/cm² (Suarez-Segovia et al., IEEE Electron Device Letters), and +0.12 V for 0.56 nm of its oxide (Zheng et al., IEEE Transactions on Electron Devices, 2022). No measured shift was compared for Zr.", "limits": "There is no silicon channel, gate metal or fixed charge, and the layer was put at the interface by hand. The potentials have no explicit long-range electrostatics. PET-MAD's energies favour large dipoles more than r²SCAN's do, so it probably exaggerates differences between layers. The slab's free faces can set its gap. The melt's height is fixed by an assumed volume for each oxide, which the added thickness mostly repeats.", "note": "This is one small glass. Its step scatters from glass to glass by 0.6 to 1.2 V, depending on the layer, so only the mean of many is a prediction. A state's shares are as the DFT code divides it among the atoms, and another division would give other shares.", "zero_of_the_shifts": "The blank only adds HfO₂ to HfO₂, which should shift nothing, yet its vacuum step lies 0.26 ± 0.05 V from that of the stack with no layer, for an unknown cause. So the zero of these shifts is unsure by about that much, and those from the blank were mostly more negative than the measured ones.", "threshold_shift_of_all_cells_V": {"mean": 0.137, "standard_error": 0.077, "cells": 126, "mean_from_the_stack_with_no_layer": 0.397}, "r2SCAN": {"vacuum_step_hafnia_less_silica_eV": -1.377, "slab_gap_eV": 3.942, "highest_filled_state_shares": {"O": 0.95, "Si": 0.03, "Hf": 0.0, "Al": 0.02, "Zr": 0.0}, "lowest_empty_state_shares": {"O": 0.35, "Si": 0.0, "Hf": 0.33, "Al": 0.0, "Zr": 0.31}, "threshold_shift_V": 0.409, "largest_force_left_eV_per_angstrom": 0.762, "dopants": {"Al": {"effective_coordination_number": 4.07, "oxygen_bond_angstrom": 1.783, "share_of_its_oxygens_on_Si": 0.61, "share_of_its_oxygens_on_Hf": 0.48}, "Zr": {"effective_coordination_number": 4.01, "oxygen_bond_angstrom": 1.996, "share_of_its_oxygens_on_Si": 0.25, "share_of_its_oxygens_on_Hf": 0.88}}, "Si_O_Si_bridges": 38, "oxygens_on_one_Si": 19, "O_O_bonds": 0}, "structure_from_the_learned_potentials": {"cell_angstrom": [10.5, 10.5, 29.0], "elements": "O O O Si O O Si O O Si Si Si O O Si Si O Si O Si O Si Si Si O O Si O Si O O O Si Si O O Si O O Si O O Si O O O O O O O O O O Si O Si Si O O Si O O O O O O O O Si O O O O Hf Hf O O O O O O O O Hf Hf O O Hf O O O Hf O O O O Hf Hf O O O O Hf O Hf O O O Hf O Hf Hf O O O O O Hf Hf Hf O O O Hf Hf O O Hf O Hf O O O Hf O Hf O O O O Hf O Hf O O O O O Al Al O Zr Al O O O Al O O Al Al O O Zr O", "tags": "011011110011110001000010000011011101011110111101000011001110011110001010212112212221211212111111112222111222212212111221122122111222221121122211111111111111111111111", "positions_angstrom": [[9.99, 1.163, 5.495], [6.808, 0.857, 11.044], [1.306, 5.009, 10.525], [6.334, 0.602, 7.284], [10.332, 8.342, 9.47], [8.139, 4.958, 12.911], [0.254, 1.003, 14.762], [10.122, 8.816, 12.245], [8.33, 4.993, 7.987], [7.31, 4.896, 9.251], [0.18, 1.506, 9.297], [4.626, 8.987, 9.948], [8.166, 9.13, 10.554], [0.547, 2.518, 10.485], [10.016, 8.405, 7.875], [2.273, 7.023, 7.105], [2.165, 5.665, 6.207], [8.198, 5.493, 11.358], [5.89, 4.426, 8.571], [10.462, 2.546, 6.284], [2.137, 4.033, 8.276], [7.879, 7.685, 6.061], [6.178, 8.641, 12.764], [8.198, 4.75, 6.37], [9.816, 9.944, 7.374], [5.176, 10.099, 6.732], [4.969, 8.501, 6.954], [7.59, 0.715, 6.266], [5.262, 1.336, 11.229], [8.302, 4.15, 10.379], [8.616, 7.689, 7.499], [6.947, 6.056, 10.385], [1.109, 3.69, 11.43], [9.505, 8.232, 10.875], [2.608, 6.528, 8.63], [0.181, 4.064, 12.653], [9.007, 10.452, 6.049], [4.331, 0.287, 10.041], [5.628, 8.776, 11.182], [7.848, 0.124, 10.026], [2.019, 0.334, 11.654], [3.49, 7.952, 6.51], [4.615, 6.322, 14.04], [9.301, 6.644, 11.17], [9.261, 0.861, 9.777], [4.419, 1.071, 12.56], [8.546, 9.016, 5.298], [1.74, 1.112, 14.211], [6.987, 0.029, 8.649], [0.841, 7.789, 7.154], [8.214, 6.169, 5.527], [1.482, 3.083, 5.923], [3.343, 6.699, 14.987], [6.288, 0.229, 14.985], [6.249, 7.796, 6.216], [5.566, 3.624, 7.172], [2.503, 5.15, 9.431], [5.928, 5.979, 14.936], [1.478, 0.463, 9.143], [2.477, 4.132, 6.691], [10.492, 2.224, 7.866], [3.834, 5.025, 10.259], [4.963, 7.777, 13.365], [2.998, 8.842, 10.093], [4.391, 5.115, 13.024], [5.664, 2.043, 7.484], [4.088, 3.887, 6.544], [4.992, 8.235, 8.543], [2.521, 10.396, 10.245], [6.736, 4.058, 6.123], [2.574, 3.115, 12.055], [9.41, 3.754, 5.94], [3.526, 0.408, 21.689], [9.03, 0.276, 19.584], [2.113, 5.665, 22.174], [2.43, 3.975, 18.048], [2.542, 9.201, 20.052], [8.734, 2.166, 23.653], [8.736, 9.162, 23.654], [2.915, 1.084, 17.786], [0.998, 0.415, 21.888], [6.249, 3.916, 21.889], [0.676, 9.166, 23.7], [6.308, 5.562, 18.322], [10.03, 0.414, 23.28], [2.672, 6.978, 17.991], [10.413, 3.948, 17.934], [2.114, 9.165, 22.174], [5.659, 0.792, 18.006], [8.735, 5.666, 23.656], [8.786, 0.237, 17.562], [9.034, 3.793, 19.512], [7.586, 2.108, 20.057], [5.006, 9.278, 19.647], [7.806, 3.1, 17.899], [9.215, 7.65, 15.157], [3.853, 7.549, 19.606], [8.709, 2.33, 16.284], [8.777, 7.409, 21.696], [3.484, 9.163, 23.646], [8.778, 0.41, 21.697], [0.676, 2.166, 23.701], [9.757, 8.885, 16.758], [5.461, 7.356, 18.077], [1.086, 5.618, 18.48], [6.25, 0.417, 21.888], [3.524, 3.912, 21.69], [0.996, 3.915, 21.885], [4.777, 7.415, 23.275], [4.803, 0.844, 15.227], [7.366, 9.166, 22.181], [2.112, 2.166, 22.173], [7.604, 9.267, 19.98], [5.924, 2.165, 23.702], [2.292, 5.616, 20.098], [7.612, 5.538, 19.844], [10.182, 1.997, 19.475], [4.777, 0.414, 23.274], [10.03, 3.914, 23.279], [1.281, 2.32, 18.188], [2.285, 2.164, 20.013], [0.999, 7.414, 21.887], [6.251, 7.416, 21.89], [3.783, 3.928, 19.621], [4.777, 3.915, 23.274], [5.924, 5.665, 23.702], [4.187, 9.347, 17.049], [6.383, 9.173, 18.02], [6.677, 9.54, 16.03], [7.364, 2.166, 22.18], [3.482, 2.163, 23.644], [3.484, 5.666, 23.645], [0.677, 5.664, 23.7], [10.03, 7.414, 23.279], [1.206, 9.037, 16.377], [9.144, 7.481, 19.511], [3.526, 7.411, 21.689], [4.847, 2.161, 19.98], [10.189, 9.201, 19.418], [8.775, 3.913, 21.697], [7.365, 5.666, 22.182], [5.924, 9.167, 23.701], [3.764, 0.392, 19.659], [7.685, 5.716, 16.925], [10.417, 7.143, 17.827], [6.396, 10.094, 13.481], [9.66, 2.012, 14.095], [4.8, 5.692, 19.84], [2.728, 1.404, 12.807], [4.14, 4.101, 11.657], [9.884, 10.071, 14.786], [7.872, 6.007, 15.048], [4.283, 0.589, 16.816], [10.104, 5.609, 19.862], [0.236, 1.619, 16.345], [8.119, 8.086, 17.864], [9.311, 3.665, 13.561], [5.351, 3.795, 18.194], [7.619, 7.94, 13.128], [9.193, 8.731, 13.712], [6.252, 2.317, 18.812], [5.214, 2.898, 10.977], [7.31, 1.469, 15.281], [2.877, 8.062, 16.357], [8.83, 4.115, 15.206]]}, "structure_after_r2SCAN": {"cell_angstrom": [10.5, 10.5, 29.0], "elements": "O O O Si O O Si O O Si Si Si O O Si Si O Si O Si O Si Si Si O O Si O Si O O O Si Si O O Si O O Si O O Si O O O O O O O O O O Si O Si Si O O Si O O O O O O O O Si O O O O Hf Hf O O O O O O O O Hf Hf O O Hf O O O Hf O O O O Hf Hf O O O O Hf O Hf O O O Hf O Hf Hf O O O O O Hf Hf Hf O O O Hf Hf O O Hf O Hf O O O Hf O Hf O O O O Hf O Hf O O O O O Al Al O Zr Al O O O Al O O Al Al O O Zr O", "tags": "011011110011110001000010000011011101011110111101000011001110011110001010212112212221211212111111112222111222212212111221122122111222221121122211111111111111111111111", "positions_angstrom": [[9.99, 1.163, 5.495], [6.743, 0.779, 11.063], [1.187, 4.999, 10.509], [6.334, 0.602, 7.284], [10.342, 8.332, 9.457], [7.949, 5.048, 12.917], [-0.262, 0.92, 14.472], [10.067, 8.758, 12.187], [8.33, 4.993, 7.987], [7.31, 4.896, 9.251], [0.114, 1.53, 9.321], [4.445, 8.858, 9.905], [8.123, 9.076, 10.46], [0.442, 2.528, 10.522], [10.016, 8.405, 7.875], [2.273, 7.023, 7.105], [2.165, 5.665, 6.207], [8.104, 5.531, 11.366], [5.89, 4.426, 8.571], [10.462, 2.546, 6.284], [2.137, 4.033, 8.276], [7.879, 7.685, 6.061], [5.88, 8.324, 12.61], [8.198, 4.75, 6.37], [9.816, 9.944, 7.374], [5.176, 10.099, 6.732], [4.969, 8.501, 6.954], [7.59, 0.715, 6.266], [5.202, 1.322, 11.101], [8.225, 4.148, 10.427], [8.616, 7.689, 7.499], [6.917, 6.086, 10.331], [0.977, 3.71, 11.47], [9.459, 8.191, 10.813], [2.608, 6.528, 8.63], [-0.017, 4.042, 12.67], [9.007, 10.452, 6.049], [4.274, 0.15, 10.11], [5.341, 8.334, 11.078], [7.807, 0.092, 10.029], [2.116, 0.217, 11.783], [3.49, 7.952, 6.51], [4.554, 5.83, 14.101], [9.272, 6.606, 11.125], [9.209, 0.86, 9.798], [4.378, 1.457, 12.479], [8.546, 9.016, 5.298], [1.256, 1.143, 14.056], [6.987, 0.029, 8.649], [0.841, 7.789, 7.154], [8.214, 6.169, 5.527], [1.482, 3.083, 5.923], [3.102, 6.183, 14.731], [5.442, 0.103, 14.498], [6.249, 7.796, 6.216], [5.566, 3.624, 7.172], [2.44, 5.153, 9.464], [5.667, 5.637, 15.372], [1.421, 0.5, 9.247], [2.477, 4.132, 6.691], [10.492, 2.224, 7.866], [3.698, 5.035, 10.419], [5.017, 7.217, 13.381], [2.819, 8.803, 9.986], [4.632, 4.571, 13.119], [5.664, 2.043, 7.484], [4.088, 3.887, 6.544], [4.992, 8.235, 8.543], [2.449, 10.358, 10.303], [6.736, 4.058, 6.123], [2.416, 3.118, 12.117], [9.41, 3.754, 5.94], [2.73, 0.15, 21.188], [8.214, 0.103, 19.103], [1.317, 5.407, 21.672], [1.701, 3.738, 17.596], [1.77, 8.931, 19.536], [7.938, 1.908, 23.152], [7.94, 8.904, 23.153], [2.11, 0.818, 17.351], [0.202, 0.158, 21.387], [5.453, 3.659, 21.388], [-0.12, 8.908, 23.199], [5.48, 5.295, 17.764], [9.234, 0.157, 22.779], [1.972, 6.695, 17.508], [9.715, 3.732, 17.562], [1.318, 8.907, 21.673], [4.825, 0.557, 17.517], [7.939, 5.409, 23.154], [7.923, 0.154, 17.066], [8.187, 3.677, 18.942], [6.782, 1.84, 19.542], [4.263, 9.041, 19.179], [6.973, 2.789, 17.348], [8.886, 7.43, 14.893], [3.11, 7.33, 19.129], [7.923, 1.861, 15.88], [7.981, 7.152, 21.195], [2.688, 8.905, 23.146], [7.982, 0.152, 21.196], [-0.12, 1.908, 23.2], [9.291, 8.779, 16.525], [4.733, 7.127, 17.578], [0.365, 5.377, 18.062], [5.454, 0.16, 21.387], [2.729, 3.654, 21.189], [0.201, 3.657, 21.384], [3.982, 7.157, 22.774], [3.902, 0.66, 14.745], [6.57, 8.908, 21.68], [1.316, 1.908, 21.672], [6.864, 8.949, 19.408], [5.128, 1.907, 23.201], [1.562, 5.376, 19.632], [6.717, 5.346, 19.49], [9.368, 1.78, 19.021], [3.981, 0.156, 22.773], [9.234, 3.656, 22.778], [0.514, 2.104, 17.804], [1.531, 1.913, 19.567], [0.203, 7.156, 21.386], [5.455, 7.159, 21.389], [3.036, 3.666, 19.146], [3.982, 3.657, 22.773], [5.128, 5.407, 23.201], [3.449, 9.1, 16.605], [5.63, 8.965, 17.504], [5.821, 9.465, 15.58], [6.568, 1.908, 21.679], [2.687, 1.905, 23.143], [2.688, 5.408, 23.144], [-0.119, 5.406, 23.199], [9.234, 7.156, 22.778], [0.674, 8.629, 15.818], [8.213, 7.091, 18.886], [2.731, 7.153, 21.188], [4.086, 1.903, 19.51], [9.35, 9.02, 18.622], [7.979, 3.656, 21.196], [6.569, 5.408, 21.681], [5.128, 8.909, 23.2], [3.01, 0.138, 19.175], [7.583, 5.336, 17.321], [9.726, 6.908, 17.398], [5.549, 9.808, 13.106], [9.114, 1.922, 13.809], [4.057, 5.439, 19.272], [2.648, 1.408, 12.932], [4.098, 3.866, 11.62], [9.348, 10.0, 14.537], [7.711, 5.812, 15.413], [3.437, 0.334, 16.351], [9.312, 5.402, 19.41], [-0.425, 1.364, 16.072], [7.378, 7.887, 17.105], [9.021, 3.677, 13.476], [4.569, 3.522, 17.697], [7.428, 8.033, 12.828], [8.954, 8.573, 13.507], [5.462, 2.053, 18.306], [5.077, 2.812, 10.552], [6.482, 1.33, 14.706], [2.349, 7.675, 15.858], [8.437, 3.931, 15.147]]}, "run_times": ["melt and quench of 2 cells with the learned potential PET-MAD, 64 runs (165 atoms): 2,112 to 6,407 s each on 4 vCPUs (AMD EPYC, Intel Xeon).", "r²SCAN relaxation, 128 runs (165 atoms): 99 to 1,020 s each on 16 vCPUs (AMD EPYC, Intel Xeon).", "HSE06 single point, 3 runs (165 atoms): 383 to 416 s each on 16 vCPUs (AMD EPYC)."]}